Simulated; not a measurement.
{"formula": "CsLa(SeO3)2", "space_group": "C2/c", "property": "band gap", "method": {"name": "HSE06, without phonons or spin–orbit coupling, but for the values that name the coupling", "program": "dft", "known_error": "In our tests on crystals other than halides to which it gave 4 to 6 eV, HSE06 missed 14 measured band gaps by 0.4 eV on average, nearly always too narrow, and 28 edges of absorption by as much, either way."}, "notes": ["HSE06's band edges were sought on its k-mesh, at points where the ground state's bands lie at or near their edges, and where its own levels pointed to a narrower gap. So a place that symmetry doesn't fix is usually taken from those bands, and is only rough.", "Coordinates of k are in the reciprocal axes of the conventional cell."], "structure": {"cell": {"a": 9.014, "b": 10.922, "c": 8.014, "beta": 109.08}, "sites": [["Cs", "4e", 0, 0.1625, 0.25], ["La", "4e", 0, 0.5607, 0.25], ["Se", "8f", 0.2067, 0.1191, 0.8025], ["O", "8f", 0.0967, 0.3909, 0.0694], ["O", "8f", 0.1788, 0.2681, 0.7444], ["O", "8f", 0.2282, 0.047, 0.6248]], "relaxed_in": "r²SCAN", "starting_structure": "a calculated one from the Alexandria database"}, "values": {"band_gap_eV": 5.49, "gap_type": "indirect", "valence_top_at": "zone-boundary point k = (0, 1, 0)", "conduction_bottom_at": "near k = (0.4, 0.32, −0.39)", "least_direct_gap_eV": 5.57, "least_direct_gap_at": "zone-boundary point k = (0, 1, 0)", "band_gap_with_spin_orbit_eV": 5.49}, "ground_state": {"method": "r²SCAN", "program": "dft", "energy_above_hull_meV_per_atom": 0, "band_gap_eV": 4.5, "magnetic_order": "none"}, "notes_on_the_results": {"notes": ["Spin–orbit coupling doesn't change the gap in r²SCAN on this structure, and so is taken not to change HSE06's."]}, "run_times": {"this_property": ["HSE06 single point with band energies (20 atoms, 18 k-points, bands at 5 k-points): 13 s on 16 vCPUs (AMD EPYC).", "r²SCAN+SOC single point with band energies (20 atoms, 30 k-points, with a search for the band edges over many further k-points): 16 s on 16 vCPUs (AMD EPYC).", "Together these used 7.7 vCPU-minutes.", "Of these, the runs added for a study of the band edges with spin–orbit coupling (methods run: r²SCAN+SOC) used 4.3 vCPU-minutes.", "A calculation may also rest on runs that weren't added for it."]}}